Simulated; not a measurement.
{"formula": "La2Rh5InSi2", "space_group": "P4/mbm", "property": "relaxed structure and formation energy", "method": {"name": "r²SCAN", "program": "dft", "known_error": "On alloys and other crystals with few anions or none in our tests, it missed measured formation enthalpies by 0.05 eV per atom and volumes by 1.5% on average. Its competing phases and elements may have used any of our builds. Put on one zero, their energies agreed within 0.13 meV per atom in nine of ten, but about one magnetic run in fifty ended in another state."}, "notes": ["A learned potential took the relaxation's first steps, and DFT finished it. No distortion of lower symmetry was looked for, except any that an order of spins or orbitals brings, so the crystal may be unstable against one.", "The hull is built from a list of measured and predicted phases of these elements, in the same method. Most of those were relaxed by a learned potential and then loosely by DFT, which in a few left the potential's cell as it was.", "In our tests the cohesive energies of 22 transition metals missed by 0.4 eV per atom on average, and a compound carries its elements' errors in proportion.", "The states at the Fermi level are averaged over about 0.1 eV.", "A label such as Rh1 counts that element's sites, in the structure's order.", "The formation energy is relative to double hcp La, fcc Rh, tetragonal In and diamond Si.", "Our list of phases has no other structure of this formula, so none was compared."], "structure": {"cell": {"a": 10.096, "c": 3.507}, "sites": [["La", "4g", 0.178, 0.678, 0], ["Rh", "2c", 0, 0.5, 0.5], ["Rh", "8j", 0.0689, 0.2243, 0.5], ["In", "2a", 0, 0, 0], ["Si", "4g", 0.3805, 0.8805, 0]], "relaxed_in": "r²SCAN", "before_relaxation": {"source": "a calculated one from the Alexandria database", "space_group": "P4/mbm", "cell": {"a": 10.114, "c": 3.544}, "sites": [["La", "4g", 0.1776, 0.6776, 0], ["Rh", "2c", 0, 0.5, 0.5], ["Rh", "8j", 0.0687, 0.2228, 0.5], ["In", "2a", 0, 0, 0], ["Si", "4g", 0.3802, 0.8802, 0]]}}, "values": {"formation_energy_eV_per_atom": -0.887, "energy_above_hull_meV_per_atom": 79, "cohesive_energy_eV_per_atom": 5.57, "band_gap_eV": 0.0, "states_at_fermi_level_per_eV_per_atom": 0.26, "unenhanced_sommerfeld_coefficient_mJ_per_K2_per_mol_of_atoms": 0.61, "density_g_per_cm3": 8.95, "volume_Å3_per_atom": 17.88, "magnetic_order": "none", "dimensions_of_bonding": 3, "is_polar": false, "nearest_neighbours_Å": {"Rh–Si": 2.41, "La–Si": 2.89, "Rh–In": 2.95}, "neighbours": {"La": "3 Si (1 at 2.89 and 2 at 3.06 Å), 10 Rh (2 at 3.09, 4 at 3.13 and 4 at 3.20 Å) and 2 La at 3.51 Å", "Rh1": "4 Si at 2.45 Å, 4 Rh at 2.87 Å and 4 La at 3.09 Å", "Rh2": "2 Si at 2.41 Å (93° apart), 2 Rh at 2.87 and 2.95 Å, 2 In at 2.95 Å and 4 La (2 at 3.13 and 2 at 3.20 Å)", "In": "8 Rh at 2.95 Å [cube]", "Si": "6 Rh (4 at 2.41 and 2 at 2.45 Å) and 3 La (1 at 2.89 and 2 at 3.06 Å)"}, "shortest_distances_of_other_pairs_Å": {"Si–Si": 3.41, "In–In": 3.51, "La–In": 3.71}, "lowest_mixture_of_other_formulas": [{"formula": "LaRh3Si2", "space_group": "Imma", "share_of_atoms": 0.6, "formation_energy_eV_per_atom": -1.118, "structure_is_from": "the Materials Project"}, {"formula": "La2Rh4In3", "space_group": "Cmce", "share_of_atoms": 0.3, "formation_energy_eV_per_atom": -0.739, "structure_is_from": "OQMD"}, {"formula": "LaRh2", "space_group": "Fd-3m", "share_of_atoms": 0.1, "formation_energy_eV_per_atom": -0.731, "structure_is_from": "the Materials Project"}], "energy_above_that_mixture_meV_per_atom": 79}, "notes_on_the_results": {"notes": ["No lower state came from starting with parallel spins.", "Its electrons could fill whole bands, but these overlap the next by at least 1.71 eV."]}, "run_times": {"relaxation_and_ground_state": ["The learned potential PET-MAD, first guess at the structure, which DFT may not use (20 atoms): 12 s on 4 vCPUs (AMD EPYC).", "r²SCAN single point, 4 runs (20 atoms): from 21 s (90 k-points, light settings) to 49 s (32 k-points, spin-polarised) on 4 vCPUs (Intel Xeon), summing to 2.6 min.", "r²SCAN single point (20 atoms, 252 k-points): 22 s on 16 vCPUs (Intel Xeon).", "r²SCAN relaxation, 2 runs (20 atoms): 24 s (108 k-points, 6 steps) and 50 s (252 k-points, 4 steps) on 16 vCPUs (Intel Xeon).", "r²SCAN single point with band energies (20 atoms, 126 k-points, bands at 96 k-points): 14 s on 16 vCPUs (AMD EPYC).", "Together these used 41 vCPU-minutes."]}}